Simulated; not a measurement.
{"formula": "TlNiNpS3", "space_group": "P2_1/m", "property": "orbital make-up of the electronic states", "method": {"name": "r²SCAN, with Löwdin's projections of the states", "program": "our DFT code", "known_error": "In our tests on 61 crystals, our DFT code and VASP agreed within 0.05 eV on a centre and 1 point on a share nine times in ten, but another choice of orbitals often changes a share by 10 to 60% of itself, and typically moves a centre by 0.1 eV, or by 0.3 for an early metal's d and 0.7 for a metal's p."}, "notes": ["Our DFT code projects the states on free atoms' orbitals, made orthogonal by Löwdin's method, and our own script averages over energy, so counts and shares are approximate.", "A shell's centre is the mean energy of the middle 80% of its filled states, over all its element's atoms, and its marks are the means around their 10% and 90% points. Its count includes its share of the bonds, so a formally empty shell has one too.", "Energies are from the Fermi level, and states are counted down to −12 eV, or −17 for Tl 6s, Tl 6p, Np 6d and S 3p. A shell may have gaps between its marks, so its centre is a mean and needn't be a level. Weight in a distant band can pull a mark far out, and the centre too.", "In reality the 5f states of Np are much changed by spin–orbit coupling and by correlation, which are left out, so their figures are only a rough guide.", "Densities of states are of both spins, and are converged to about 5%, except beside narrow peaks and in dips. Those at the Fermi level are averaged over about 0.1 eV, so beside a steep edge they take in its tail.", "The rest of the states lies in shells that aren't named, such as most elements' outer s, or in no orbital, as between the atoms. Most metals' empty p shells aren't projected on, so their neighbours' counts and shares take in part of that weight.", "The d shell of Np is wide enough to take in part of the neighbours' states, so its weight in the filled states and at the Fermi level can be too high.", "These states are calculated without spin–orbit coupling, which would split Tl 6p.", "The remaining notes are on the crystal's structure and ground state.", "A partly filled 5f shell has several states in r²SCAN, and a calculation can end in one that is up to 0.1 eV per atom above the lowest, with another gap and another ranking of the magnetic orders.", "The ground state's moments on neptunium are the spins alone, without the orbital moments that spin–orbit coupling brings. The real moments on neptunium, and their order, may be quite different, or they may vanish.", "r²SCAN puts the filled 5f levels of neptunium too high and the empty ones too low, which can close a gap.", "Without a U, r²SCAN can turn an insulating sulfide or selenide with moments into a metal, as r²SCAN did GaV₄S₈ in our tests, though most such metals had no gap in HSE06 either.", "r²SCAN can give a metal moments that are too large, or that the real one lacks, and can choose the wrong order."], "caution": "The crystal's structure or ground state is in some doubt; see the notes after the results.", "values": {"filled_shells": {"Tl 6s": {"electrons_per_atom": 1.9, "centre_eV": -5.01, "lower_mark_eV": -6.5, "upper_mark_eV": -2.2}, "Tl 6p": {"electrons_per_atom": 0.8, "centre_eV": null, "lower_mark_eV": null, "upper_mark_eV": -1.7}, "Ni 3d": {"electrons_per_atom": 8.7, "centre_eV": -2.18, "lower_mark_eV": -4.4, "upper_mark_eV": -0.7}, "Np 6d": {"electrons_per_atom": 2.2, "centre_eV": null, "lower_mark_eV": null, "upper_mark_eV": -1.7}, "Np 5f": {"electrons_per_atom": 4.0, "centre_eV": -0.99, "lower_mark_eV": -2.6, "upper_mark_eV": -0.4}, "S 3p": {"electrons_per_atom": 4.6, "centre_eV": -3.41, "lower_mark_eV": -5.4, "upper_mark_eV": -1.5}}, "states_at_the_fermi_level_per_eV_per_atom": 0.2, "mean_states_per_eV_per_atom_in_ranges_from_the_fermi_level": {"−1.5 to 0 eV": 0.92, "−0.3 to 0 eV": 0.25, "0 to 0.3 eV": 0.22, "0 to 1.5 eV": 0.51}, "shares_at_the_fermi_level_percent": {"Np 5f": 40, "Ni 3d": 38, "S 3p": 14, "Np 6d": 3, "Tl 6p": 2, "the rest": 3}, "states_at_the_fermi_level_per_eV_per_atom_of_its_element": {"Tl 6s": 0.004, "Tl 6p": 0.026, "Ni 3d": 0.46, "Np 6d": 0.033, "Np 5f": 0.48, "S 3p": 0.055}}, "structure": {"cell": {"a": 8.848, "b": 3.98, "c": 8.956, "beta": 106.46}, "sites": [["Tl", "2e", 0.1891, 0.25, 0.2259], ["Ni", "2e", 0.0794, 0.25, 0.5885], ["Np", "2e", 0.6741, 0.25, 0.163], ["S", "2e", 0.1216, 0.25, 0.8524], ["S", "2e", 0.5472, 0.25, 0.8441], ["S", "2e", 0.8176, 0.25, 0.4677]], "relaxed_in": "r²SCAN", "starting_structure": "a calculated one from the Alexandria database"}, "ground_state": {"method": "r²SCAN", "program": "our DFT code", "energy_above_hull_meV_per_atom": 31, "magnetic_order": "antiferromagnetic", "kind_of_order_is_decided_in_this_method": false}, "notes_on_the_results": {"notes": ["Part of Tl 6p lies far down, among the s bands, which pull its lower mark down to −13.0 eV, and can pull its centre too, which comes out at −5.05 eV, so neither is given as a value.", "Part of Np 6d lies far down, among the s bands, which pull its lower mark down to −13.1 eV, and can pull its centre too, which comes out at −4.93 eV, so neither is given as a value.", "Within 1.5 eV of the Fermi level the density of states, per eV and atom and averaged over about 0.1 eV, is highest (1.71) at −0.95 eV. It stays above half of that from −1.33 to −0.63 eV. Within 1.5 eV of the Fermi level it is lowest (0.17) at −0.10 eV.", "The remaining notes are on the crystal's structure and ground state.", "The magnetic order is undecided, since the lowest states are too close to rank with confidence.", "Spin–orbit coupling takes the ground state's density of states at the Fermi level from 0.20 to 0.26 per eV per atom."]}, "run_times": {"this_property": ["Our DFT code, r²SCAN single point with density of states (24 atoms, 108 k-points, 595-point k-mesh for the density of states, spin-polarised): 30 min on 16 vCPUs (Intel Xeon)."]}}